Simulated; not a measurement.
{"material": "Al0.75Sc0.25N with Ga on 16.7% of the cation sites, as a (0001) film at +3% biaxial strain", "wanted": "its permittivity, stiffness and piezoelectric constants", "series": ["Al0.75Sc0.25N with 8 X on cation sites, in a cell of 48 formula units, as a film at +3% strain: the element X changes", "Al0.75Sc0.25N with n Ga on cation sites, in a cell of 48 formula units, as a film at +3% strain: the number n changes", "Al0.75Sc0.25N with 8 Ga on cation sites, in a cell of 48 formula units, as a film: the strain changes"], "method": "Plane-wave PAW DFT in our DFT code, at 0 K, in a neutral periodic cell of 48 formula units, Al28Sc12Ga8N48, with a smooth cutoff centred at 570 eV (510 in HSE06). Structures were searched with the learned potential PET-MAD, and relaxed on the forces of r²SCAN+rVV10. The cations are in one fixed quasi-random arrangement. The film is a bulk cell with no surfaces, whose plane is held at this strain from the same composition's stress-free wurtzite phase (positive is tensile). Its height is free. Values in r²SCAN, PBEsol and LDA are each relaxed again in that functional, on its own lattice. Gaps are between the last filled and the first empty level on four k-points that include Γ, after a search for lower electronic states, and HSE06's are on the r²SCAN+rVV10 structures. Optical permittivities and Born charges are by perturbation theory, on k-points that our DFT code refines. The ions' harmonic response, the stiffness and the Berry phases are by finite differences on the k-point (¼, ¼, ¼).", "definitions": "Permittivities are relative and at fixed strain, stiffnesses are at fixed field, and piezoelectric constants are the proper ones. All are those of one domain, with no part from moving walls, hopping defects or a change of phase. Axis 3 is c, from a cation to the anion that it bonds along c, and the tensors are averaged about it. d33f = e33/C33 and e31f = e31 − e33·C13/C33 are a clamped film's, kt² = e33²/(e33² + ε₀·ε33·C33), and the sound speed is the longitudinal one at open circuit. Stiffnesses are the slopes of the stress in the strained state, and C13 is that of σ3. The effective polar frequency is that at which one vibration with all the Born charges' strength would give the ions' part of the permittivity. The shifts are means along axis 3, for a field or a strain along it, and linearity is tested only there. Coordinations are Hoppe's effective ones.", "known_errors": ["Mean errors of r²SCAN+rVV10 against measurements at room temperature, with marks that were set beforehand: undoped wurtzites' stiffness, 5% on 15 values (mark 10%); undoped wurtzites' piezoelectric constants, 17% on 6 values (mark 20%); undoped wurtzites' static permittivity, 8% on 5 values (mark 15%); AlScN's stiffness, 5% on 14 values (mark 10%) and 8% on 6 changes with doping (mark 50%); AlScN's piezoelectric constants e, 10% on 11 values (mark 20%) and 22% on 2 changes with doping (mark 50%); AlScN's piezoelectric constants d, 13% on 7 values (mark 30%); d33 in wurtzite alloys other than AlScN, 57% on 4 values (mark 30%), which misses; their gain in d33, 37% on 6 changes with doping (mark 50%); AlN alloys' coupling, 36% on 7 values (mark 30%) and 65% on 2 changes with doping (mark 50%), which misses; AlN alloys' sound speed, 6% on 5 values (mark 7%) and 20% on 3 changes with doping (mark 50%); AlN alloys' static permittivity, 19% on 8 values (mark 20%); wurtzites' optical permittivity, 12% on 11 values (mark 10%) and 37% on 5 changes with doping (mark 50%), which misses.", "For AlN and its alloys alone, the sizes were off by these amounts: static permittivity −35 to +15% (9 values); constants e −13 to +24% (14 values); constants d −22 to +28% (9 values); coupling −4 to +94% (7 values); stiffness −16 to +14% (19 values); optical permittivity −6 to −3% (3 values).", "Most alloys' measured values are films' or resonators', and laboratories differ by up to about half, so that error may not all be the method's. Strained films, GaN's piezoelectric constants and hosts other than AlN, GaN and ZnO weren't checked against measurements.", "Against denser k-meshes, in three alloys, the semilocal permittivities, stiffnesses and e33 moved by 0.2% at most, and the shears' e by under 2%.", "In 8 polar cells VASP, along our DFT code's patterns of shifts, differed on average by 12.6% in the ions' part of ε33, 1.2% in e33 and 0.3% in C33.", "In 12 nitride alloys, the standard deviation between two or three quasi-random arrangements was 0 to 8% in e33, 1 to 12% in d33f and 0 to 5% in ε33."], "phases": {"wurtzite": {"static_permittivity_33": {"r²SCAN+rVV10": 14.06, "r²SCAN": 14.03, "PBEsol": 15.25, "LDA": 15.0}, "static_permittivity_11": {"r²SCAN+rVV10": 9.93, "r²SCAN": 10.0, "PBEsol": 10.49, "LDA": 10.24}, "optical_permittivity_33": {"r²SCAN+rVV10": 5.28, "r²SCAN": 5.26, "PBEsol": 5.8, "LDA": 5.71}, "optical_permittivity_11": {"r²SCAN+rVV10": 5.06, "r²SCAN": 5.05, "PBEsol": 5.5, "LDA": 5.43}, "e33_C_per_m2": {"r²SCAN+rVV10": 2.89, "r²SCAN": 2.8, "PBEsol": 3.09, "LDA": 3.23}, "e31_C_per_m2": {"r²SCAN+rVV10": -0.55, "r²SCAN": -0.51, "PBEsol": -0.59, "LDA": -0.64}, "e15_C_per_m2": {"r²SCAN+rVV10": -0.1, "r²SCAN": -0.08, "PBEsol": -0.12, "LDA": -0.13}, "d33f_pm_per_V": {"r²SCAN+rVV10": 14.89, "r²SCAN": 14.29, "PBEsol": 18.17, "LDA": 18.32}, "e31f_C_per_m2": {"r²SCAN+rVV10": -2.33, "r²SCAN": -2.17, "PBEsol": -2.74, "LDA": -2.96}, "thickness_coupling_kt2_percent": {"r²SCAN+rVV10": 25.7, "r²SCAN": 24.4, "PBEsol": 29.4, "LDA": 30.8}, "C33_GPa": {"r²SCAN+rVV10": 194, "r²SCAN": 196, "PBEsol": 170, "LDA": 176}, "C11_GPa": {"r²SCAN+rVV10": 291, "r²SCAN": 289, "PBEsol": 276, "LDA": 292}, "C12_GPa": {"r²SCAN+rVV10": 120, "r²SCAN": 115, "PBEsol": 119, "LDA": 129}, "C13_GPa": {"r²SCAN+rVV10": 119, "r²SCAN": 116, "PBEsol": 118, "LDA": 127}, "C44_GPa": {"r²SCAN+rVV10": 116, "r²SCAN": 115, "PBEsol": 109, "LDA": 114}, "sound_speed_along_c_km_per_s": {"r²SCAN+rVV10": 8.37, "r²SCAN": 8.36, "PBEsol": 8.03, "LDA": 8.15}, "gap_eV": {"r²SCAN+rVV10": 3.33, "r²SCAN": 3.38, "PBEsol": 2.85, "LDA": 2.8, "HSE06": 4.21}, "lattice_constants_A": {"r²SCAN+rVV10": [3.324, 4.892], "r²SCAN": [3.328, 4.909], "PBEsol": [3.329, 4.874], "LDA": [3.303, 4.822]}, "what_explains_them_in_r²SCAN+rVV10": {"c_over_a": 1.471, "mean_u": 0.4032, "least_and_most_buckling_of_a_column_A": [0.24, 0.56], "volume_per_cation_site_A3": 23.41, "density_g_per_cm3": 3.732, "by_element": {"Al": {"coordination": 4.0, "bond_A": 1.924, "bader_charge_e": 2.49, "born_charge_11_33_e": [2.63, 2.78], "shift_against_N_pm_per_MV_per_cm": 0.3, "shift_against_N_pm_per_percent_of_strain": 1.36}, "Ga": {"coordination": 4.0, "bond_A": 1.978, "bader_charge_e": 1.64, "born_charge_11_33_e": [2.7, 2.86], "shift_against_N_pm_per_MV_per_cm": 0.33, "shift_against_N_pm_per_percent_of_strain": 1.24}, "Sc": {"coordination": 4.1, "bond_A": 2.108, "bader_charge_e": 1.9, "born_charge_11_33_e": [2.96, 3.4], "shift_against_N_pm_per_MV_per_cm": 0.56, "shift_against_N_pm_per_percent_of_strain": 2.41}, "N": {"coordination": 3.8, "bond_A": 1.964, "bader_charge_e": -2.2, "born_charge_11_33_e": [-2.72, -2.95]}}, "mean_stress_in_the_plane_GPa": 9.2, "effective_polar_frequency_11_33_per_cm": [569, 458], "ions'_part_of_the_permittivity_33": {"linear": 8.77, "between fields of ±1 MV/cm": 8.76}, "with_the_ions_clamped": {"e33_C_per_m2": -0.4, "C33_GPa": 351}, "ions'_part_of_e33_C_per_m2": {"linear": 3.29, "between strains of ±0.5%": 3.29}}}}, "changes": {"from": "Al0.75Sc0.25N with Ga on 16.7% of the cation sites, as a (0001) film at 0% biaxial strain", "the wurtzite phase's static permittivity along c": {"r²SCAN+rVV10": 2.07, "r²SCAN": 2.01, "PBEsol": 2.5, "LDA": 2.52, "methods_agree_on_the_sign": "yes"}, "the wurtzite phase's e33, in C/m²": {"r²SCAN+rVV10": 0.87, "r²SCAN": 0.86, "PBEsol": 1.0, "LDA": 1.03, "methods_agree_on_the_sign": "yes"}, "the wurtzite phase's d33 with its plane clamped, in pm/V": {"r²SCAN+rVV10": 7.12, "r²SCAN": 6.85, "PBEsol": 9.44, "LDA": 9.39, "methods_agree_on_the_sign": "yes"}, "the wurtzite phase's thickness coupling kt², in %": {"r²SCAN+rVV10": 12.8, "r²SCAN": 12.4, "PBEsol": 15.5, "LDA": 15.7, "methods_agree_on_the_sign": "yes"}, "the wurtzite phase's C33, in GPa": {"r²SCAN+rVV10": -66, "r²SCAN": -66, "PBEsol": -69, "LDA": -71, "methods_agree_on_the_sign": "yes"}}, "r²SCAN+rVV10_structure_of_the_wurtzite_phase": {"cell_A": [[9.973, 0.0, 0.0], [0.0, 11.516, 0.0], [0.0, 0.0, 9.783]], "fractional_positions": {"Al": "0.9989 0.0039 0.0026; 0.1610 0.2508 0.0036; 0.9985 0.1625 0.2519; 0.1617 0.4115 0.2487; 0.9941 0.0014 0.5037; 0.9935 0.1674 0.7546; 0.0012 0.5007 0.0023; 0.1555 0.9197 0.2570; 0.9943 0.4977 0.5031; 0.1565 0.7539 0.5091; 0.9908 0.6650 0.7503; 0.1579 0.9207 0.7491; 0.3307 0.1724 0.2618; 0.5026 0.4070 0.2612; 0.5109 0.2477 0.5025; 0.3340 0.4963 0.0108; 0.5008 0.7497 0.0013; 0.5080 0.9210 0.2560; 0.5099 0.7513 0.5041; 0.5030 0.9129 0.7494; 0.8374 0.2456 0.0040; 0.6694 0.1605 0.2557; 0.8342 0.2498 0.5022; 0.6763 0.1655 0.7507; 0.8399 0.7504 0.0026; 0.8377 0.9205 0.2521; 0.6775 0.5008 0.5021; 0.8414 0.9161 0.7528", "Ga": "0.1520 0.2531 0.5020; 0.1582 0.4169 0.7559; 0.0033 0.6707 0.2545; 0.6741 0.9988 0.5071; 0.8380 0.4151 0.7559; 0.6647 0.5005 0.0024; 0.8334 0.7508 0.5017; 0.6764 0.6715 0.7570", "Sc": "0.1565 0.7516 0.9858; 0.3290 0.0011 0.0006; 0.5016 0.2527 0.9958; 0.3325 0.9934 0.4833; 0.3277 0.1660 0.7319; 0.5054 0.4188 0.7348; 0.3308 0.6737 0.2414; 0.3270 0.4968 0.4815; 0.3336 0.6680 0.7383; 0.6729 0.9957 0.9878; 0.8357 0.4119 0.2390; 0.6692 0.6702 0.2384", "N": "0.9996 0.0030 0.1975; 0.1625 0.2470 0.2004; 0.9923 0.1621 0.4457; 0.1449 0.4132 0.4405; 0.9969 0.0053 0.6974; 0.1448 0.2540 0.6999; 0.9984 0.1679 0.9496; 0.1657 0.4173 0.9581; 0.0134 0.5067 0.1937; 0.1584 0.7639 0.1983; 0.0019 0.6625 0.4550; 0.1453 0.9117 0.4506; 0.9976 0.5038 0.6975; 0.1481 0.7564 0.7087; 0.9831 0.6556 0.9424; 0.1530 0.9275 0.9418; 0.3311 0.0035 0.2275; 0.5011 0.2441 0.2135; 0.3345 0.1801 0.4610; 0.5177 0.4109 0.4598; 0.3321 0.9838 0.7018; 0.5167 0.2404 0.6985; 0.3202 0.1748 0.9469; 0.4959 0.4276 0.9487; 0.3344 0.4837 0.2147; 0.4997 0.7670 0.1941; 0.3313 0.6843 0.4660; 0.5171 0.9098 0.4492; 0.3202 0.4938 0.6918; 0.5158 0.7543 0.6972; 0.3415 0.6588 0.9653; 0.4975 0.9049 0.9418; 0.6696 0.9998 0.2035; 0.8334 0.2335 0.1974; 0.6718 0.1660 0.4507; 0.8347 0.4143 0.4533; 0.6728 0.9982 0.7126; 0.8348 0.2476 0.6967; 0.6812 0.1721 0.9428; 0.8387 0.4121 0.9624; 0.6527 0.4914 0.2014; 0.8464 0.7612 0.1956; 0.6666 0.6632 0.4513; 0.8377 0.9181 0.4471; 0.6839 0.5089 0.6973; 0.8383 0.7556 0.7009; 0.6705 0.6719 0.9629; 0.8513 0.9090 0.9456"}}, "run_times": ["one phase's search with PET-MAD, and its r²SCAN+rVV10 relaxations in our DFT code, 2 runs (96 atoms): 133 to 204 s each on 8 vCPUs (AMD EPYC).", "one phase's r²SCAN+rVV10 relaxations in our DFT code as a clamped film, with starts and steps from PET-MAD (96 atoms): 154 s on 8 vCPUs (Intel Xeon).", "r²SCAN+rVV10 relaxations and responses to fields and strains, for 1 phase, in our DFT code (96 atoms): 645 s on 16 vCPUs (AMD EPYC).", "the phases relaxed again in r²SCAN, in our DFT code, with steps from PET-MAD (96 atoms): 103 s on 8 vCPUs (AMD EPYC 9755).", "r²SCAN relaxations and responses to fields and strains, for 1 phase, in our DFT code (96 atoms): 588 s on 16 vCPUs (Intel Xeon).", "the phases relaxed again in PBEsol, in our DFT code, with steps from PET-MAD (96 atoms): 81 s on 8 vCPUs (AMD EPYC).", "PBEsol relaxations and responses to fields and strains, for 1 phase, in our DFT code (96 atoms): 771 s on 16 vCPUs (Intel Xeon).", "the phases relaxed again in LDA, in our DFT code, with steps from PET-MAD (96 atoms): 55 s on 8 vCPUs (AMD EPYC).", "LDA relaxations and responses to fields and strains, for 1 phase, in our DFT code (96 atoms): 685 s on 16 vCPUs (AMD EPYC).", "HSE06 single points in our DFT code, with a search for lower electronic states (96 atoms): 166 s on 16 vCPUs (Intel Xeon)."]}